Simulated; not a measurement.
{"formula": "CsOsC3O3Cl3", "space_group": "P2_1/c", "property": "orbital make-up of the electronic states", "method": {"name": "r²SCAN, with Löwdin's projections of the states", "program": "our DFT code", "known_error": "In our tests on 61 crystals, our DFT code and VASP agreed within 0.05 eV on a centre and 1 point on a share nine times in ten, but another choice of orbitals often changes a share by 10 to 60% of itself, and typically moves a centre by 0.1 eV, or by 0.3 for an early metal's d and 0.7 for a metal's p."}, "notes": ["Our DFT code projects the states on free atoms' orbitals, made orthogonal by Löwdin's method, and our own script averages over energy, so counts and shares are approximate.", "A shell's centre is the mean energy of the middle 80% of its filled states, over all its element's atoms, and its marks are the means around their 10% and 90% points. Its count includes its share of the bonds, so a formally empty shell has one too.", "What a shell has below the lowest energy that is counted, as in the 2s bands of N, O and F, is left out, so its count can be short.", "Energies are from the valence-band top, and states are counted down to −12 eV, or −17 for Cs 5p. A shell may have gaps between its marks, so its centre is a mean and needn't be a level. Weight in a distant band can pull a mark far out, and the centre too.", "The shares of the highest filled and the lowest empty state are means over any states that are degenerate with them. Those within 0.3 eV can differ, since a flatter band nearby can outweigh that state.", "The rest of the states lies in shells that aren't named, such as most elements' outer s, or in no orbital, as between the atoms. Most metals' empty p shells aren't projected on, so their neighbours' counts and shares take in part of that weight.", "The empty d shell of Cs isn't projected on, so the other atoms' shares take in part of that weight.", "These states are calculated without spin–orbit coupling, which would split Cs 5p and Os 5d.", "The remaining notes are on the crystal's structure and ground state.", "The gap in r²SCAN is typically 20 to 30% too narrow, by our tests.", "With spin–orbit coupling a gap in r²SCAN is usually too narrow, so it needn't be nearer the real one than the gap without."], "caution": "The crystal's structure or ground state is in some doubt; see the notes after the results.", "values": {"filled_shells": {"Cs 5p": {"electrons_per_atom": 6.0, "centre_eV": -6.09, "lower_mark_eV": -6.3, "upper_mark_eV": -5.9}, "Os 5d": {"electrons_per_atom": 6.5, "centre_eV": -2.8, "lower_mark_eV": -7.3, "upper_mark_eV": -0.1}, "C 2p": {"electrons_per_atom": 2.1, "centre_eV": -5.83, "lower_mark_eV": -7.8, "upper_mark_eV": -3.8}, "O 2p": {"electrons_per_atom": 4.4, "centre_eV": -5.76, "lower_mark_eV": -8.2, "upper_mark_eV": -2.8}, "Cl 3p": {"electrons_per_atom": 5.6, "centre_eV": -1.2, "lower_mark_eV": -2.5, "upper_mark_eV": -0.1}}, "shares_within_0.3_eV_of_the_valence_band_top_percent": {"Cl 3p": 60, "Os 5d": 27, "O 2p": 7, "C 2p": 3, "the rest": 2}, "shares_within_0.3_eV_of_the_conduction_band_bottom_percent": {"C 2p": 44, "O 2p": 19, "Os 5d": 14, "Cl 3p": 11, "the rest": 12}, "shares_of_the_highest_filled_state_percent": {"Cl 3p": 62, "Os 5d": 26, "O 2p": 7, "C 2p": 3, "the rest": 2}, "shares_of_the_lowest_empty_state_percent": {"C 2p": 46, "O 2p": 20, "Os 5d": 12, "Cl 3p": 11, "the rest": 11}}, "structure": {"cell": {"a": 9.991, "b": 9.398, "c": 11.147, "beta": 90.22}, "sites": [["Cs", "4e", 0.1215, 0.2495, 0.043], ["Os", "4e", 0.2943, 0.6193, 0.7885], ["C", "4e", 0.2739, 0.6813, 0.2909], ["C", "4e", 0.3696, 0.622, 0.6339], ["C", "4e", 0.4635, 0.6275, 0.8632], ["O", "4e", 0.2625, 0.5604, 0.2954], ["O", "4e", 0.4166, 0.6208, 0.5406], ["O", "4e", 0.4351, 0.1276, 0.5894], ["Cl", "4e", 0.0694, 0.5873, 0.7046], ["Cl", "4e", 0.1932, 0.6066, 0.9872], ["Cl", "4e", 0.3154, 0.1404, 0.2917]], "relaxed_in": "r²SCAN", "starting_structure": "a measured one from the Crystallography Open Database"}, "ground_state": {"method": "r²SCAN", "program": "our DFT code", "energy_above_hull_meV_per_atom": 6, "magnetic_order": "none"}, "notes_on_the_results": {"notes": ["The highest energy at which Cs 5p holds most of the states is −6.05 eV, with no empty range between that and the next filled states.", "The remaining notes are on the crystal's structure and ground state.", "The ground state's band edges weren't searched for again with spin–orbit coupling, so its gap with that may be too wide."]}, "run_times": {"this_property": ["Our DFT code, r²SCAN single point with density of states (44 atoms, 3×3×3 k-mesh, 180-point k-mesh for the density of states): 2.5 min on 16 vCPUs (AMD EPYC)."]}}